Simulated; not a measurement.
{"title": "The binding of Mn–F pairs in Al", "host": {"structure": "face-centred cubic", "space_group": "Fm-3m (225)", "sites_in_the_supercell": 108, "its_shortest_side_Å": 12.0}, "method": "Plane-wave PAW DFT in VASP 6.6.1, at 0 K and with no zero-point energy, in one periodic supercell of the ideal crystal. The learned potential PET-MAD proposed starts, and r²SCAN relaxed them. PBEsol and RPBE are single points on those structures, scaled to each one's own volume, and might themselves prefer others. r²SCAN is corrected to a denser k-mesh, on which the other two ran self-consistently. All three share r²SCAN's correction for elastic images. Relaxations were at a fixed lattice, at 420 eV on a 2×2×2 shifted mesh. The pairs' began shaken, and any symmetry that they nearly ended with was then made exact. The guests' values are from final single points at 500 eV, on a 4×4×4 shifted mesh in r²SCAN, with Gaussian smearing of 0.2 eV extrapolated to none. The denser mesh is 6×6×6 shifted, with r²SCAN's density held, so VASP warns of its stress and forces, which aren't used. The potential relaxed 23 placings of the pair, and r²SCAN 5 of those: the nearest few, and the potential's lowest. So a lower form, or a bound one further apart, can have been missed. Sites are compared without the correction for images, with a replaced atom going to the bulk. Alone, Mn was relaxed with spin. The pairs were relaxed with spin, from one set of starting moments. A run with spin began with a few cycles of PBEsol+U, which aren't meant to converge, so that its moments started full. No value has a U.", "definitions": "A binding energy is the total energy of the two lone guests' cells, less that of the pair's cell and the perfect one, so it's positive where they attract. It's corrected for each cell's elastic energy with its periodic images, by point dipoles in an anisotropic continuum, from r²SCAN's stresses and stiffness in all three methods. Each guest is on the site that r²SCAN found lowest for it alone, of those listed as tried, and may shift in a pair. Only the lowest place of each sort is given, and another, such as a second kind of void, can lie within 0.03 eV. The host lacks only the atoms that the guests replace. No further vacancy, antisite or third guest takes part, and nothing precipitates, though any of those may lie far lower. Spins are collinear, with no spin–orbit coupling. A relaxation volume is that by which the free crystal would swell, and a moment is that in the atom's own sphere. A guest's neighbours are the host's atoms up to 0.35 Å beyond its nearest. A lone guest's offset of under 0.1 Å from its site may only be left from a shaken start.", "lab_check": "Pairs of two substitutional guests narrowly missed one of our marks against measurements. For five first-neighbour pairs of In in Cu and Ag, measured by perturbed angular correlation (tabulated by Baumvol et al., Phys. Rev. B 22, 5115), r²SCAN's mean error is 0.032 eV, or 29% of their mean binding, where the mark was 30%. But its mean error in their differences is 78% of the mean difference, where the mark was 70%. The sign is right in those five, and in five of six others of In in Ag (measured by Sternik and Królas). The sixth, In–Mn, attracts in the lab, while r²SCAN finds next to no binding. No other host, and no non-metal guest, was checked.", "known_errors": "The cell's size is probably the largest error. Going from 108 to 256 atoms moved r²SCAN's binding energy of the closest pair by 0.004 eV (2%) for Al–Al in Cu and 0.005 (10%) for Cu–Cu in Al, but by 0.08 (48%) for Ti–O in Al, whose greatest fell by 0.06 (60%). So one of under about 0.1 eV may be the cell's, even where the methods agree. Relaxing at the coarser settings can leave 0.02 eV, which is 20% of a weak binding of 0.1 eV. In five cases, denser meshes moved r²SCAN's by up to 0.024 eV (at most 14% of a case's largest), and the other two methods', with the shared correction, by up to 0.04 (at most 42%). In two, a higher cutoff with harder datasets moved them by up to 0.008 eV (5%). Those tests moved a lone guest's relaxation volume by up to 1.3 Å³ (20%). A harder search with the same potential, from another seed, found no lower pair in 6 of 6 cases. All these tests were in Al or Cu, but for one of the self-consistent mesh in Mo. Halving the smearing moves a binding energy by 0.005 eV on average (5% of a weak one), and by up to 0.025. No second code has repeated these values.", "host's_volume_per_atom_Å³": {"r²SCAN": 15.85, "PBEsol": 16.19, "RPBE": 16.76}, "lone_guests_in_r²SCAN": {"Mn": {"site": "in place of Al", "neighbours_Å": "12 Al at 2.78", "off_its_site_Å": 0.0, "Bader_charge": -0.35, "moment_μB": 3.26, "relaxation_volume_Å³": -4.8, "principal_elastic_dipoles_eV": [-2.8, -2.8, -2.8]}, "F": {"site": "off-centre in a vacancy of Al", "other_sites_tried_eV_above_it": {"between the sites": 0.28}, "neighbours_Å": "3 Al at 1.95", "off_its_site_Å": 1.54, "Bader_charge": -1.05, "relaxation_volume_Å³": 2.5, "principal_elastic_dipoles_eV": [-1.5, 3.0, 3.0]}}, "pairs": [{"distance_Å": 3.32, "binding_energy_eV": {"r²SCAN": -0.115, "PBEsol": -0.152, "RPBE": -0.125}, "of_which_the_corrections_eV": {"for_images": -0.002, "r²SCAN's_to_the_densest_mesh": 0.062}, "r²SCAN": {"their_sites'_distance_Å": 2.82, "shared_neighbours": 1, "host's_largest_move_Å": 0.18, "Mn": {"neighbours_Å": "1 Al at 2.71, 1 Al at 2.73, 2 Al at 2.74, 5 Al at 2.77, 1 Al at 2.82, 1 Al at 2.84", "off_its_site_Å": 0.11, "Bader_charge": -0.35, "moment_μB": 3.37}, "F": {"neighbours_Å": "2 Al at 1.94, 1 Al at 1.95", "off_its_site_Å": 1.54, "Bader_charge": -1.05, "moment_μB": 0.0}}}, {"distance_Å": 3.41, "binding_energy_eV": {"r²SCAN": 0.062, "PBEsol": 0.085, "RPBE": 0.061}, "of_which_the_corrections_eV": {"for_images": -0.002, "r²SCAN's_to_the_densest_mesh": 0.067}, "r²SCAN": {"their_sites'_distance_Å": 3.99, "shared_neighbours": 2, "host's_largest_move_Å": 0.18, "Mn": {"neighbours_Å": "1 Al at 2.76, 7 Al at 2.77, 2 Al at 2.78, 2 Al at 2.81", "off_its_site_Å": 0.02, "Bader_charge": -0.37, "moment_μB": 3.25}, "F": {"neighbours_Å": "1 Al at 1.92, 2 Al at 1.96", "off_its_site_Å": 1.53, "Bader_charge": -1.05, "moment_μB": -0.01}}}, {"distance_Å": 3.51, "binding_energy_eV": {"r²SCAN": 0.03, "PBEsol": 0.058, "RPBE": 0.035}, "of_which_the_corrections_eV": {"for_images": -0.002, "r²SCAN's_to_the_densest_mesh": 0.065}, "r²SCAN": {"their_sites'_distance_Å": 4.88, "shared_neighbours": 2, "host's_largest_move_Å": 0.16, "Mn": {"neighbours_Å": "1 Al at 2.76, 5 Al at 2.77, 2 Al at 2.78, 2 Al at 2.79, 2 Al at 2.80", "off_its_site_Å": 0.02, "Bader_charge": -0.37, "moment_μB": 3.26}, "F": {"neighbours_Å": "1 Al at 1.94, 2 Al at 1.96", "off_its_site_Å": 1.48, "Bader_charge": -1.05, "moment_μB": -0.01}}}, {"distance_Å": 4.26, "binding_energy_eV": {"r²SCAN": -0.086, "PBEsol": -0.123, "RPBE": -0.1}, "of_which_the_corrections_eV": {"for_images": -0.002, "r²SCAN's_to_the_densest_mesh": 0.075}, "r²SCAN": {"their_sites'_distance_Å": 2.82, "shared_neighbours": 0, "host's_largest_move_Å": 0.17, "Mn": {"neighbours_Å": "1 Al at 2.74, 4 Al at 2.75, 2 Al at 2.77, 4 Al at 2.78", "off_its_site_Å": 0.06, "Bader_charge": -0.34, "moment_μB": 3.37}, "F": {"neighbours_Å": "3 Al at 1.94", "off_its_site_Å": 1.57, "Bader_charge": -1.05, "moment_μB": 0.0}}}, {"distance_Å": 4.4, "binding_energy_eV": {"r²SCAN": 0.019, "PBEsol": 0.03, "RPBE": 0.018}, "of_which_the_corrections_eV": {"for_images": -0.002, "r²SCAN's_to_the_densest_mesh": 0.072}, "r²SCAN": {"their_sites'_distance_Å": 4.88, "shared_neighbours": 1, "host's_largest_move_Å": 0.2, "Mn": {"neighbours_Å": "1 Al at 2.69, 1 Al at 2.74, 3 Al at 2.76, 1 Al at 2.77, 2 Al at 2.78, 2 Al at 2.80, 1 Al at 2.81, 1 Al at 2.82", "off_its_site_Å": 0.06, "Bader_charge": -0.34, "moment_μB": 3.29}, "F": {"neighbours_Å": "1 Al at 1.94, 2 Al at 1.96", "off_its_site_Å": 1.55, "Bader_charge": -1.05, "moment_μB": 0.0}}}], "greatest_binding_energy_of_these_eV": {"r²SCAN": 0.062, "PBEsol": 0.085, "RPBE": 0.061}, "the_methods'_agreement": {"r²SCAN's_lowest_form_within_0.15_Å_of_the_closest": "attracts in r²SCAN, PBEsol and RPBE", "each_method's_lowest_form": "attracts in r²SCAN, PBEsol and RPBE", "methods_that_prefer_another_form_than_r²SCAN's_by_over_0.02_eV": "none"}, "pairing_constant": {"about": "The number of pairs over the product of the lone guests' numbers, all three counted per host atom, in a dilute solution at equilibrium. It's summed over the listed forms that bind, each by its number of orientations, and has no vibrational or magnetic entropy, so it's good only to an order of magnitude at best. It's less sure where a lone guest rattles on its site, as F does in Cu, whose 24 orientations could as well count as one. The guests may not move fast enough to reach it.", "log10_at_100_°C": {"r²SCAN": 1.6, "PBEsol": 1.9, "RPBE": 1.6}, "log10_at_400_°C": {"r²SCAN": 1.3, "PBEsol": 1.5, "RPBE": 1.3}}, "atoms_near_r²SCAN's_lowest_pair_Å": "Mn 0.00 0.00 0.00; F 0.92 -3.15 0.92; Al 2.09 -4.13 2.09; Al 2.02 -1.89 -0.09; Al -0.09 -1.89 2.02; Al 1.95 -0.03 1.95; Al -1.96 0.01 -1.96; Al -1.95 1.96 0.01; Al 0.01 1.96 -1.95; Al 1.97 1.95 0.01; Al 0.01 1.95 1.97; Al -1.97 -1.96 0.01; Al 0.01 -1.96 -1.97; Al -1.99 0.03 1.99; Al 1.99 0.03 -1.99; Al 2.02 -6.01 0.02; Al 0.02 -6.01 2.02; Al -1.99 -3.98 2.00; Al 2.00 -3.98 -1.99; Al 0.01 -3.99 4.00; Al 4.00 -3.99 0.01", "doubts": ["Some of these results are doubtful; see the notes after them."], "notes_on_the_results": {"doubts": ["Alone, F is in effect an interstitial bound to a vacancy, so part of a binding may be to the vacancy.", "At 3.32, 3.41, 3.51, 4.26 and 4.40 Å, the correction to the densest mesh is over half the size of r²SCAN's binding energy, and a denser one could change it again. The methods share that mesh, so their agreement doesn't test it."]}, "run_times": ["a reference's energy against its size, by r²SCAN in VASP (1 atoms): 53 s on 32 vCPUs (AMD EPYC).", "a reference's energy against its size, by PBEsol in VASP (1 atoms): 31 s on 32 vCPUs (AMD EPYC).", "a reference's energy against its size, by RPBE in VASP (1 atoms): 35 s on 32 vCPUs (AMD EPYC).", "a relaxation by r²SCAN at the quick settings, in VASP, 12 runs (108 to 109 atoms): 159 to 1,849 s each on 32 vCPUs (AMD EPYC, Intel Xeon).", "the strained host, for its stiffness, by r²SCAN in VASP, 6 runs (1 atoms): 191 to 357 s each on 32 vCPUs (AMD EPYC).", "tests of the perfect cell for a distortion and a moment, by r²SCAN in VASP (108 atoms): 1,274 s on 32 vCPUs (AMD EPYC).", "a single point by r²SCAN at the final settings, and on a denser mesh with its density held, in VASP, 9 runs (108 to 109 atoms): 978 to 13,488 s each on 32 vCPUs (AMD EPYC, Intel Xeon).", "a search with the learned potential PET-MAD, 6 runs: 64 to 171 s each on 8 vCPUs (AMD EPYC).", "a single point by PBEsol at the final settings, in VASP, 8 runs (108 atoms): 220 to 15,433 s each on 32 vCPUs (AMD EPYC, Intel Xeon).", "a single point by RPBE at the final settings, in VASP, 8 runs (108 atoms): 363 to 14,546 s each on 32 vCPUs (AMD EPYC, Intel Xeon)."]}